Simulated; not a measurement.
{"formula": "Na6PdF12", "space_group": "P-1", "property": "band gap", "method": {"name": "HSE06, without phonons or spin–orbit coupling", "program": "dft", "known_error": "We have no test on such magnets, and in our tests on 44 magnetic insulators of 3d metals HSE06 missed the measured gap by 0.7 eV on average."}, "notes": ["Whether the gap is direct is judged in the zone of the magnetic cell, which is twice as large as the crystal's primitive cell and folds its bands.", "The remaining notes are on the crystal's structure and ground state.", "r²SCAN can choose the wrong magnetic order, or give one to a crystal that really has none."], "caution": "The crystal's structure or ground state is in some doubt; see the notes after the results.", "structure": {"cell": {"a": 6.347, "b": 6.42, "c": 6.508, "alpha": 101.87, "beta": 93.74, "gamma": 99.65}, "sites": [["Na", "2i", 0.1613, 0.2822, 0.6085], ["Na", "2i", 0.3041, 0.6002, 0.1259], ["Na", "2i", 0.3821, 0.8286, 0.7068], ["Pd", "1a", 0, 0, 0], ["F", "2i", 0.0321, 0.9365, 0.7034], ["F", "2i", 0.0432, 0.2964, 0.9763], ["F", "2i", 0.1293, 0.5619, 0.4386], ["F", "2i", 0.3, 0.9966, 0.0506], ["F", "2i", 0.4103, 0.5325, 0.8024], ["F", "2i", 0.4726, 0.1449, 0.5943]], "relaxed_in": "r²SCAN", "starting_structure": "a calculated one from the Alexandria database"}, "values": {"band_gap_eV": 2.16, "gap_type": "direct", "least_direct_gap_eV": 2.16, "sizes_of_the_largest_moments_within_atomic_spheres_μB": {"F": 0.48}}, "ground_state": {"method": "r²SCAN", "program": "dft", "energy_above_hull_meV_per_atom": 30, "band_gap_eV": 0.9, "magnetic_order": "antiferromagnetic", "kind_of_order_is_decided_in_this_method": false}, "notes_on_the_results": {"notes": ["The remaining notes are on the crystal's structure and ground state.", "The crystal's relaxation began in space group R-3 with 19 atoms in the primitive cell, and didn't keep that symmetry.", "The magnetic order is undecided, since the lowest states are too close to rank with confidence.", "Against the structure on which the magnetic orders were first compared, the lowest one's relaxation strains the crystal by up to 5.7% and shifts atoms by up to 0.24 Å."]}, "run_times": {"this_property": ["HSE06 single point with band energies (38 atoms, 18 k-points, bands at 6 k-points, spin-polarised): 91 s on 32 vCPUs (Intel Xeon)."]}}